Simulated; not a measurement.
{"formula": "AuIn2", "space_group": "Fm-3m", "property": "sound speeds, the Debye temperature, and rough estimates of the thermal conductivity", "method": {"name": "Christoffel's equation for sound, starting from the crystal as relaxed in rev-vdW-DF2", "program": "VASP 6.6.1", "run_in": "rev-vdW-DF2", "by_quantity": ["Debye temperature, longitudinal speed of sound, transverse speed of sound: rev-vdW-DF2, from the elastic constants"], "in_general": "The elastic constants, from strained cells in the ground state's own method, give the speeds and the Debye temperature. Cahill's model gives the conductivity of a glass, and Slack's formula a rough one for the crystal, with no scattering calculated and the anharmonicity guessed from Poisson's ratio. In our test on 51 measured crystals, with r²SCAN's elastic constants, Slack's was typically off by a factor of 2.6, either way. The ground state's own program gives the stresses. Our own scripts fit the elastic constants to them, and apply the published formulas."}, "structure": {"cell": {"a": 6.639}, "sites": [["Au", "4a", 0, 0, 0], ["In", "8c", 0.25, 0.25, 0.25]], "relaxed_in": "rev-vdW-DF2", "starting_structure": "a measured one from the Crystallography Open Database"}, "values": {"longitudinal_sound_speed_of_a_polycrystal_in_km/s": 2.91, "shear_sound_speed_of_a_polycrystal_in_km/s": 1.36, "Debye_mean_of_the_sound_speeds_in_km/s": 1.53, "highest_sound_speed_in_any_direction_in_km/s": 2.93, "lowest_sound_speed_in_any_direction_in_km/s": 1.32, "acoustic_impedance_of_a_polycrystal_in_MRayl": 28.2, "Debye_temperature_from_the_elastic_constants_in_K": 157, "least_lattice_thermal_conductivity_at_300_K_by_Cahill's_model_in_W/(m_K)": 0.36, "lattice_thermal_conductivity_at_300_K_by_Slack's_formula_in_W/(m_K)": null}, "notes_on_the_results": {"notes": ["Sound, from the elastic constants by VASP's rev-vdW-DF2: in a polycrystal 2.91 km/s lengthwise and 1.36 in shear, from a bulk modulus of 58.1 GPa, a shear modulus of 18.0 GPa and a density of 9.69 g/cm³. Its acoustic impedance is 28.2 MRayl.", "The three waves' speeds in km/s are 2.88, 1.39 and 1.39 along a. Over all directions they range from 1.32 to 2.93.", "Debye temperature: 157 K, from a mean speed of 1.53 km/s, which is over the single crystal's directions and weights the slowest waves most.", "Cahill's model gives 0.36 W/(m K) at 300 K for the conductivity that its lattice would have as a glass, which is roughly the least that it could have.", "In rev-vdW-DF2 it is a metal, whose electrons carry and scatter heat, so Slack's estimate is left out."]}, "run_times": {"this_calculation": ["The learned potential PET-OMat, finite-difference Hessian to precondition DFT's relaxation, 2 runs (3 atoms): 9 to 10 s each on 4 vCPUs (Intel Xeon).", "VASP, rev-vdW-DF2 relaxation in a fixed cell for the elastic constants, 2 runs (3 atoms, 16×16×16 k-mesh, 3 steps): 6.2 to 6.5 min each on 16 vCPUs (Intel Xeon).", "Together these used 3.4 vCPU-hours."]}}